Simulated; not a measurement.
{"formula": "BAs", "space_group": "F-43m", "property": "point defect", "of": {"defect": "interstitial As"}, "method": {"name": "HSE06 supercell at one k-point, with the atoms relaxed from where r²SCAN left them after a search in PBEsol, and corrected for its size, with r²SCAN's changes of energy in a larger supercell of 128 atoms", "program": "VASP 6.6.1, with our DFT code for the band gap and the permittivities, our DFT code for the step to the valence-band top, and pydefect 0.10.1 for the correction", "known_error": "This sort of defect wasn't checked systematically, but donors' levels deeper than 0.1 eV were 0.3 eV from measured ones on average, and anion vacancies' 0.5 eV; those tests had no larger supercell and no relaxation in the hybrid. Any check of this hybrid's levels against measurement, here or in the notes, used r²SCAN's step from the supercell's highest filled level to the valence-band top. None was repeated with the hybrid's own step, which is used here. That step is calculated in our DFT code, and is taken to be the same in VASP."}, "notes": ["The remaining notes are on the crystal's structure and ground state.", "The gap in r²SCAN is typically 20 to 30% too narrow, by our tests."], "caution": "Some of these results are doubtful; see the notes after them.", "structure": {"cell": {"a": 4.784}, "sites": [["B", "4a", 0, 0, 0], ["As", "4c", 0.25, 0.25, 0.25]], "relaxed_in": "r²SCAN", "starting_structure": "a measured one from the Crystallography Open Database"}, "values": {"host_band_gap_eV": 1.83, "stable_charges": [1, 0, -1], "transition_levels": [{"charges": "+1/0", "above_valence_band_eV": 0.36, "below_conduction_band_eV": 1.47}, {"charges": "0/-1", "above_valence_band_eV": 0.94, "below_conduction_band_eV": 0.89}]}, "ground_state": {"method": "r²SCAN", "program": "our DFT code", "energy_above_hull_meV_per_atom": 19, "magnetic_order": "none"}, "notes_on_the_results": {"notes": ["Charges from +1 to −3 were calculated, in a supercell of 54 atoms whose images lie 10.1 Å apart. There, at one mean-value k-point, away from Γ, VASP relaxed 20 defect structures with PBEsol, and then, with r²SCAN, the best at each charge that the defect held. A relaxation stops, often at its first step in the second functional, once it is predicted to gain under 4 meV more in the first or 8 meV in the second, and that gain is counted. One that runs out of steps may have up to 50 meV left. The size correction (after Kumagai and Oba) uses a static permittivity of 9.4.", "VASP then relaxed the perfect cell and five of the defect's structures in HSE06, on the same lattice. The perfect cell's atoms hardly moved. The valence-band top is the perfect cell's highest level, moved by HSE06's own step from its k-point to the true top, and the gap of 1.8 eV is HSE06's by our DFT code. The step from the perfect cell's highest filled level to the valence-band top is 0.38 eV, by two HSE06 runs in our DFT code on r²SCAN's structures: the perfect supercell at its one k-point, and the crystal's own cell on a k-mesh. Having only one k-point shifts that level, usually downwards through the exact exchange, and counting the step from it cancels that error.", "With r²SCAN, VASP also relaxed the states that are stable or nearly so in a larger supercell, of 128 atoms whose images lie 13.5 Å apart, and corrected them likewise. That changed their energies by −0.04 eV at +1, −0.47 eV at 0 and −0.80 eV at −1. HSE06 wasn't run in that cell, and its energies at those charges are given the same changes. A still larger cell might move a level by up to as much again, either way.", "As the Fermi level rises through the gap, the defect's charge goes from +1 to 0, then −1. (+1/0) lies 0.36 eV above the valence-band top and 1.47 eV below the conduction-band bottom. (0/−1) lies 0.94 eV above the valence-band top and 0.89 eV below the conduction-band bottom.", "Counting from the valence-band top, the study from r²SCAN's energies, in the same gap, has (+1/0) at 0.32 eV; (0/−1) at 0.96 eV.", "At a charge of −1, it has 2 B at 1.92 to 2.02 Å and 1 As at 2.18 Å, and one As atom has moved 1.2 Å away from it. At a charge of 0, with one unpaired electron and 57% of the atoms' spin on two As, it has 2 B at 1.92 to 2.17 Å and 1 As at 2.21 Å, and one As atom has moved 1.2 Å away from it. At a charge of +1, it has 3 B at 1.94 to 2.30 Å and 1 As at 2.20 Å, and one As atom has moved 1.2 Å away from it.", "The defect's own relaxation in HSE06 gained 0.01 eV at +1, 0.02 eV at 0, 0.01 eV at −1, 0.01 eV at −2 and 0.01 eV at −3.", "No figures are given for its capture of a hole at a charge of −1, since the larger supercell changed the energies of the two charges very unequally, but the atoms' relaxation between them was calculated only in the smaller one.", "Each charge's spin was chosen in PBEsol, at a k-point that splits degenerate levels, so a higher one may be the true one. At a charge of 0 and −1 the larger supercell changed the energy by far more than is usual, so the two cells may have relaxed to different structures, and the energies and levels there are less sure. Only the nearest neighbours are listed, so longer bonds may be left out."]}, "run_times": {"this_property": ["Our DFT code, r²SCAN single point (2 atoms, 7×7×7 k-mesh): 3 s on 4 vCPUs (AMD EPYC).", "Our DFT code, HSE06 single point with band energies (2 atoms, 8×8×8 k-mesh, bands at 2 k-points): 8 s on 16 vCPUs (AMD EPYC).", "Our DFT code, r²SCAN single point with band energies (2 atoms, 9×9×9 k-mesh, bands at 4 k-points): 4 s on 4 vCPUs (AMD EPYC).", "Our DFT code, r²SCAN DFPT Γ-point phonons, permittivity and Born charges with their ground state (2 atoms, 7×7×7 k-mesh, 7×7×7 k-mesh for the density and further k-points of its own for the field's response): 9 s on 4 vCPUs (AMD EPYC).", "pydefect, finite-size charge corrections, 29 runs: 2 to 3 s each on 4 vCPUs, summing to 67 s.", "Our DFT code, HSE06 single point of the perfect supercell for the step to the valence-band top (54 atoms, 1 k-point): 2.2 min on 16 vCPUs (Intel Xeon).", "Our DFT code, HSE06 single point with band edges for the step to the valence-band top (2 atoms, 891 k-points): 61 s on 16 vCPUs (Intel Xeon).", "Its runs, timed or not, include those on the perfect crystal, and the semilocal search for the defect's structures."]}}